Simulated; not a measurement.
{"formula": "ScIr", "space_group": "Pm-3m", "property": "relaxed structure and ground state", "method": {"name": "BLYP", "program": "dft", "in_general": "The crystal is relaxed with density functional theory in a plane-wave PAW code, using BLYP, a GGA functional, with spin. DFT starts from a learned potential's guess (PET-MAD or PET-OMat) where that lies near the starting structure, and from the starting structure too where the guess goes far. A few collinear magnetic orders are tried wherever a moment survives, and the relaxation keeps the starting symmetry unless such an order lowers it. All this is at 0 K, for perfectly ordered crystals, without zero-point energy, spin–orbit coupling, a Hubbard U or long-range dispersion forces."}, "structure": {"cell": {"a": 3.272}, "sites": [["Sc", "1a", 0, 0, 0], ["Ir", "1b", 0.5, 0.5, 0.5]], "relaxed_in": "BLYP", "starting_structure": "a measured one from the Crystallography Open Database", "before_relaxation": {"space_group": "Pm-3m", "cell": {"a": 3.206}, "sites": [["Sc", "1a", 0, 0, 0], ["Ir", "1b", 0.5, 0.5, 0.5]]}}, "values": {"volume_Å3_per_atom": 17.52, "density_g_per_cm3": 11.24, "formation_energy_eV_per_atom": -1.174, "band_gap_eV": 0.0, "magnetic_order": "none"}, "measured": ["Measured at an unlisted temperature: a = 3.206 Å (Transactions of the Metallurgical Society of AIME 224, 1082, 1962; COD 1537629). The relaxed volume is 6.3% larger."], "notes_on_the_results": {"notes": ["Relaxed ScIr: space group Pm-3m, 2 atoms in the primitive cell, 17.52 Å³ per atom, 11.24 g/cm³", "Neighbours: Sc has 8 Ir at 2.83 Å and 6 Sc at 3.27 Å. Ir has 8 Sc at 2.83 Å and 6 Ir at 3.27 Å.", "Formation energy: −1.174 eV per atom, from hcp Sc (space group P6_3/mmc) and fcc Ir (space group Fm-3m).", "Magnetism: no moments. No lower state came from starting with parallel spins.", "Band gap (BLYP): none, so it is a metal. The density of states at the Fermi level, averaged over about 0.1 eV, is 0.31 per eV per atom."]}, "run_times": {"this_calculation": ["BLYP single point, 4 runs (2 atoms): from 1 s (1,458 k-points, light settings) to 3 s (1,458 k-points, spin-polarised, light settings) on 4 vCPUs, summing to 8 s.", "BLYP relaxation, 2 runs (2 atoms): 6 s (2,916 k-points, 5 steps) and 9 s (6,912 k-points, 4 steps) on 4 vCPUs (Intel Xeon).", "BLYP single point with band energies, 4 runs (2 atoms, 1,372 k-points): from 1 s (bands at 12 k-points) to 5 s (bands at 653 k-points) on 4 vCPUs, summing to 10 s.", "Together these used 2.2 vCPU-minutes."]}}